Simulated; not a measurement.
{"formula": "SrIrO3", "space_group": "C2/c", "property": "electric field gradients and quadrupole couplings", "method": {"name": "r²SCAN", "program": "dft", "known_error": "These runs use's own PAW data, which differ from the ground state's."}, "notes": ["The gradients are for atoms at rest. Vzz is the tensor's principal value of largest size. A coupling is the size of eQVzz/h, for the isotope's tabulated quadrupole moment Q (Stone, IAEA, INDC(NDS)-0833, 2021). A site's number counts its element's sites in the structure's order.", "Spin–orbit coupling is left out, which can move the gradients at and beside Ir. In our tests it moved some heavy elements' by next to nothing, and Bi's in Bi₂Se₃ by over half.", "The remaining notes are on the crystal's structure and ground state.", "A crystal with this formula and space group has been made, but this one began from another, predicted structure, and needn't have the same arrangement of atoms."], "caution": "Some of these results are doubtful; see the notes after them.", "values": {"sites": {"Sr": {"Vzz_1e21_V_per_m2": 4.53, "asymmetry": 0.44, "isotope": "87Sr", "quadrupole_coupling_size_MHz": 33.4, "highest_NQR_line_MHz": 5.48}, "Ir": {"Vzz_1e21_V_per_m2": 25.5, "asymmetry": 0.39, "Vzz_axis": "at 49° to its shortest bond (to O)", "isotope": "191Ir", "quadrupole_coupling_size_MHz": 502, "highest_NQR_line_MHz": 257}, "O1": {"Vzz_1e21_V_per_m2": -8.61, "asymmetry": 0.28, "isotope": "17O", "quadrupole_coupling_size_MHz": 5.33, "highest_NQR_line_MHz": 1.58}, "O2": {"Vzz_1e21_V_per_m2": -10.2, "asymmetry": 0.1, "isotope": "17O", "quadrupole_coupling_size_MHz": 6.32, "highest_NQR_line_MHz": 1.89}}}, "structure": {"cell": {"a": 5.728, "b": 9.398, "c": 5.135, "beta": 102.54}, "sites": [["Sr", "4e", 0, 0.3334, 0.25], ["Ir", "4a", 0, 0, 0], ["O", "4e", 0, 0.8354, 0.25], ["O", "8f", 0.2479, 0.078, 0.3118]], "relaxed_in": "r²SCAN", "starting_structure": "a calculated one from the Alexandria database"}, "ground_state": {"method": "r²SCAN", "program": "dft", "energy_above_hull_meV_per_atom": 79, "magnetic_order": "none"}, "notes_on_the_results": {"notes": ["By Löwdin's projections in the DFT code, Ir's d orbitals hold 7.11 electrons, and dxy + dx²−y² − (dxz + dyz)/2 − dz² is +0.42, with z along the axis of Vzz. These counts move charge from anions to cations, so they compare only between sites with like neighbours, and to about 0.03 electron. A positive imbalance makes Vzz more positive, but uneven p orbitals, which aren't counted, often outweigh it.", "The gradient at Ir is less sure than the known error says.", "At Sr, O1 and O2, a coarser mesh of k-points may change the gradient by up to a quarter, or by 0.04 × 10²¹ V/m² where it is small.", "The remaining notes are on the crystal's structure and ground state.", "The crystal lies 79 meV per atom above another structure of this formula, one built by analogy with a form of CaIrO₃, in space group Cmcm."]}, "run_times": {"this_property": ["r²SCAN single point with electric field gradients (10 atoms, 3,136 k-points): 56 s on 16 vCPUs (Intel Xeon).", "r²SCAN single point with electric field gradients on a coarser k-mesh as a check (10 atoms, 1,536 k-points): 50 s on 4 vCPUs (Intel Xeon).", "r²SCAN single point (10 atoms, 672 k-points): 10 s on 16 vCPUs (AMD EPYC).", "Together these used 21 vCPU-minutes."]}}